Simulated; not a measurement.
{"material": "amorphous SiO₂/largely crystalline HfO₂ with an oxide layer of 50% Be and 50% V, at 10.9×10¹⁴ cations/cm²", "family": "thinner and thicker dipole layers between amorphous silica and largely crystalline hafnia", "design": {"dopant": "V", "codopant": "Be", "share": 50, "cations": 12}, "added_cations_1e14_per_cm2": {"Be": 5.44, "V": 5.44}, "method": "Learned potentials made this structure. NEP89 quenched the two films, and PET-MAD relaxed them, and then, with every mass set to 25 u, melted the middle of the stack at 5000 K, held it at 3200 K for 4.5 ps, cooled it to 1400 K in 9 ps and then to 100 K, and relaxed it. r²SCAN at 500 eV (PAW, Γ point, dipole correction) then relaxed it for up to 12 steps, towards 0.12 eV/Å. Atoms tagged 0 stayed where the potentials put them, and those tagged 2 moved as one body. The undoped stacks' and crystalline oxides' values were calculated beforehand in the DFT code, with the same PAW files. A threshold shift is the vacuum step of a blank, which is the same stack with a layer of HfO₂, less this stack's. The blank's layer has as many cations as this one. What HSE06 adds to the blank is taken from a blank with eight. No cell was tested for whether bonds still join the silica to the hafnia.", "check_against_measurements": "At this dose the method failed its check. With La, Al and Y, mean shifts from the blank were 0.37 V off, where predicting no shift gives 0.29, though the three came out in the measured order. From the stack with no layer, which wasn't the check's zero, they were 0.20 V off. The measured values were interpolated or scaled from other doses, and the other elements and quantities are unchecked at this one. No measured shift was compared for Be. No measured shift was compared for V.", "limits": "There is no silicon channel, gate metal or fixed charge, and the layer was put at the interface by hand. The potentials have no explicit long-range electrostatics. PET-MAD's energies favour large dipoles more than r²SCAN's do, so it probably exaggerates differences between layers. The slab's free faces can set its gap. The melt's height is fixed by an assumed volume for each oxide, which the added thickness mostly repeats.", "note": "This is one small glass. Its step scatters from glass to glass by 0.6 to 1.2 V, depending on the layer, so only the mean of many is a prediction. A state's shares are as the DFT code divides it among the atoms, and another division would give other shares.", "zero_of_the_shifts": "The blank only adds HfO₂ to HfO₂, which should shift nothing, yet its vacuum step lies 0.41 ± 0.05 V from that of the stack with no layer, for an unknown cause. So the zero of these shifts is unsure by about that much, and those from the blank were mostly more negative than the measured ones. This layer's mean shift is negative from the blank and positive from the stack with no layer, so the calculation doesn't show which way it moves a threshold.", "threshold_shift_of_all_cells_V": {"mean": -0.042, "standard_error": 0.078, "cells": 124, "mean_from_the_stack_with_no_layer": 0.357}, "r2SCAN": {"vacuum_step_hafnia_less_silica_eV": -2.103, "slab_gap_eV": 1.78, "highest_filled_state_shares": {"O": 0.93, "Si": 0.0, "Hf": 0.05, "Be": 0.0, "V": 0.02}, "lowest_empty_state_shares": {"O": 0.27, "Si": 0.0, "Hf": 0.02, "Be": 0.0, "V": 0.71}, "threshold_shift_V": 0.12, "largest_force_left_eV_per_angstrom": 0.058, "dopants": {"Be": {"effective_coordination_number": 3.21, "oxygen_bond_angstrom": 1.574, "share_of_its_oxygens_on_Si": 0.29, "share_of_its_oxygens_on_Hf": 0.47}, "V": {"effective_coordination_number": 3.91, "oxygen_bond_angstrom": 1.722, "share_of_its_oxygens_on_Si": 0.09, "share_of_its_oxygens_on_Hf": 0.65}}, "Si_O_Si_bridges": 44, "oxygens_on_one_Si": 8, "O_O_bonds": 0}, "structure_from_the_learned_potentials": {"cell_angstrom": [10.5, 10.5, 30.0], "elements": "O Si O O O O O O O O O O O Si Si Si O O Si Si O O O O Si Si O Si Si O Si O Si O O O O Si O Si Si O O O Si O O O O O Si O O O O O O O Si O Si O Si O O Si Si Si Si O O O Hf O O Hf Hf O O O O O O O O O O O O Hf O O O Hf O Hf O O O O O O Hf O Hf O O Hf Hf Hf O O Hf O O O Hf Hf O O O O Hf O Hf Hf O Hf O Hf O Hf O O Hf Hf O O O Hf O O O Hf Be O V O V O O O O O O O O O O O O V Be V O Be O O V Be Be Be O O O O V", "tags": "011001110001000011001101111100011001001110000010100101100001111000110011111211222221112122211112112122211122112122221122112121221122211222111212111111111111111111111111111111111", "positions_angstrom": [[9.02, 7.674, 6.108], [8.01, 9.147, 11.778], [3.12, 6.197, 10.821], [6.569, 7.898, 8.718], [5.704, 0.952, 7.759], [4.208, 8.531, 10.96], [0.339, 2.432, 16.995], [2.722, 1.89, 9.228], [7.184, 9.766, 6.17], [5.627, 4.313, 5.542], [6.888, 3.154, 7.426], [0.855, 2.467, 10.789], [9.786, 10.264, 6.067], [10.114, 6.482, 6.446], [3.222, 9.884, 6.388], [6.782, 3.162, 5.798], [9.341, 6.236, 12.875], [1.34, 6.964, 13.16], [4.653, 4.762, 6.807], [9.652, 3.538, 6.082], [5.643, 6.22, 10.404], [0.634, 6.578, 10.642], [3.261, 10.345, 7.94], [5.572, 2.453, 9.838], [4.464, 6.944, 11.234], [1.922, 6.112, 9.742], [2.045, 9.936, 10.26], [0.346, 6.117, 12.198], [9.175, 4.836, 8.704], [6.327, 1.685, 5.308], [5.993, 0.391, 6.236], [7.186, 9.905, 10.525], [3.214, 9.74, 11.397], [0.166, 2.249, 5.941], [3.303, 5.57, 6.383], [0.572, 4.51, 12.258], [5.41, 5.811, 7.773], [2.508, 6.942, 6.8], [5.542, 2.399, 12.434], [4.634, 2.128, 11.141], [7.764, 8.788, 9.426], [2.224, 7.022, 8.392], [3.272, 8.268, 6.308], [9.987, 6.098, 8.038], [8.67, 9.215, 6.598], [1.891, 0.118, 5.767], [8.622, 8.07, 10.66], [4.352, 3.371, 7.644], [7.149, 8.313, 12.878], [10.084, 5.055, 5.636], [0.534, 0.724, 6.47], [9.595, 4.297, 10.142], [1.067, 7.062, 6.088], [2.294, 9.416, 12.699], [5.902, 7.201, 15.096], [8.748, 9.251, 8.22], [8.274, 3.358, 5.226], [9.363, 3.619, 7.666], [5.638, 2.512, 8.233], [3.434, 3.234, 11.204], [5.747, 7.919, 13.597], [4.919, 6.783, 12.773], [10.186, 3.428, 11.377], [4.597, 10.316, 5.668], [0.81, 0.624, 8.1], [6.348, 6.304, 8.973], [2.202, 3.104, 10.152], [1.724, 8.381, 13.838], [2.168, 0.381, 8.989], [7.698, 5.417, 8.968], [9.045, 2.638, 12.127], [1.884, 4.509, 9.375], [9.104, 1.742, 15.825], [3.172, 2.777, 17.261], [7.367, 9.051, 21.073], [2.017, 0.904, 24.341], [1.965, 10.209, 20.65], [0.252, 9.138, 21.056], [3.766, 7.302, 24.773], [3.766, 10.11, 24.713], [7.265, 10.111, 24.721], [7.268, 2.053, 24.772], [3.766, 4.86, 24.718], [0.387, 1.117, 20.919], [3.877, 3.838, 21.074], [3.789, 6.38, 20.213], [9.006, 4.907, 22.765], [5.133, 1.984, 15.562], [9.015, 7.628, 22.957], [9.015, 0.906, 24.343], [5.515, 10.155, 22.76], [6.999, 1.034, 20.192], [5.602, 3.498, 19.093], [9.111, 10.371, 20.635], [0.227, 3.792, 21.157], [2.017, 6.154, 24.345], [9.274, 1.227, 19.009], [4.211, 7.477, 17.633], [9.005, 10.155, 22.759], [8.764, 9.337, 18.925], [7.264, 4.862, 24.727], [5.515, 4.906, 22.764], [5.517, 0.905, 24.345], [0.15, 7.877, 16.862], [5.682, 4.879, 20.659], [5.44, 8.689, 19.447], [3.766, 2.05, 24.771], [0.267, 3.491, 23.245], [9.024, 5.236, 20.692], [1.854, 5.307, 20.638], [2.014, 4.902, 22.763], [9.024, 3.744, 19.28], [3.768, 8.74, 23.242], [2.017, 2.376, 22.954], [5.516, 7.627, 22.96], [2.014, 10.151, 22.758], [5.507, 10.324, 20.683], [7.453, 7.845, 19.233], [0.264, 10.11, 24.711], [0.267, 7.302, 24.771], [1.984, 3.691, 19.362], [7.261, 3.803, 21.169], [0.267, 8.739, 23.241], [3.791, 1.034, 20.663], [7.266, 3.496, 23.248], [6.264, 2.804, 14.118], [7.268, 7.304, 24.774], [3.767, 3.491, 23.245], [9.765, 10.383, 16.557], [3.757, 2.601, 19.385], [0.268, 2.051, 24.77], [9.015, 6.157, 24.348], [5.519, 2.378, 22.959], [7.153, 6.308, 20.595], [7.505, 2.455, 18.632], [5.517, 6.156, 24.349], [9.016, 2.379, 22.957], [0.265, 4.861, 24.716], [2.596, 0.546, 16.166], [0.227, 2.581, 19.552], [9.471, 3.895, 14.81], [2.016, 7.625, 22.956], [10.343, 5.11, 17.111], [7.266, 8.745, 23.245], [10.443, 9.129, 15.988], [2.752, 8.296, 15.042], [4.414, 0.832, 16.606], [10.149, 1.143, 14.159], [0.085, 6.561, 17.906], [6.464, 6.203, 17.925], [6.866, 8.557, 17.296], [1.85, 1.137, 18.829], [8.424, 5.995, 15.602], [7.761, 1.616, 14.245], [1.498, 6.357, 18.824], [7.006, 4.615, 13.828], [2.468, 8.923, 19.05], [9.011, 10.171, 12.546], [0.209, 6.241, 21.08], [4.768, 9.783, 16.198], [8.124, 3.385, 16.84], [1.868, 1.72, 17.172], [8.8, 10.492, 17.817], [5.849, 7.33, 16.852], [0.323, 9.069, 14.426], [9.045, 4.598, 16.374], [4.072, 0.613, 11.354], [3.688, 9.0, 21.155], [8.604, 5.208, 14.156], [4.005, 9.105, 14.957], [8.971, 1.466, 13.091], [10.116, 10.216, 13.653], [7.654, 0.989, 17.221], [4.809, 1.0, 18.263], [4.894, 9.252, 13.751], [9.14, 6.629, 18.999], [3.798, 7.91, 19.296]]}, "structure_after_r2SCAN": {"cell_angstrom": [10.5, 10.5, 30.0], "elements": "O Si O O O O O O O O O O O Si Si Si O O Si Si O O O O Si Si O Si Si O Si O Si O O O O Si O Si Si O O O Si O O O O O Si O O O O O O O Si O Si O Si O O Si Si Si Si O O O Hf O O Hf Hf O O O O O O O O O O O O Hf O O O Hf O Hf O O O O O O Hf O Hf O O Hf Hf Hf O O Hf O O O Hf Hf O O O O Hf O Hf Hf O Hf O Hf O Hf O O Hf Hf O O O Hf O O O Hf Be O V O V O O O O O O O O O O O O V Be V O Be O O V Be Be Be O O O O V", "tags": "011001110001000011001101111100011001001110000010100101100001111000110011111211222221112122211112112122211122112122221122112121221122211222111212111111111111111111111111111111111", "positions_angstrom": [[9.02, 7.674, 6.108], [8.087, 9.172, 11.776], [3.222, 6.258, 10.84], [6.569, 7.898, 8.718], [5.704, 0.952, 7.759], [4.343, 8.585, 10.952], [0.767, 2.931, 16.718], [2.676, 1.904, 9.266], [7.184, 9.766, 6.17], [5.627, 4.313, 5.542], [6.888, 3.154, 7.426], [0.905, 2.599, 10.941], [9.786, 10.264, 6.067], [10.114, 6.482, 6.446], [3.222, 9.884, 6.388], [6.782, 3.162, 5.798], [9.585, 6.674, 12.93], [1.602, 7.14, 13.232], [4.653, 4.762, 6.807], [9.652, 3.538, 6.082], [5.722, 6.24, 10.45], [0.781, 6.746, 10.688], [3.261, 10.345, 7.94], [5.639, 2.512, 9.833], [4.564, 7.005, 11.271], [2.01, 6.166, 9.772], [2.127, 9.947, 10.274], [0.555, 6.348, 12.256], [9.175, 4.836, 8.704], [6.327, 1.685, 5.308], [5.993, 0.391, 6.236], [7.203, 9.897, 10.545], [3.358, 9.808, 11.35], [0.166, 2.249, 5.941], [3.303, 5.57, 6.383], [0.601, 4.723, 12.307], [5.41, 5.811, 7.773], [2.508, 6.942, 6.8], [5.662, 2.499, 12.413], [4.73, 2.195, 11.142], [7.771, 8.788, 9.429], [2.224, 7.022, 8.392], [3.272, 8.268, 6.308], [9.987, 6.098, 8.038], [8.67, 9.215, 6.598], [1.891, 0.118, 5.767], [8.674, 8.093, 10.645], [4.352, 3.371, 7.644], [7.276, 8.306, 12.906], [10.084, 5.055, 5.636], [0.534, 0.724, 6.47], [9.685, 4.416, 10.146], [1.067, 7.062, 6.088], [2.519, 9.57, 12.704], [6.025, 7.292, 15.185], [8.748, 9.251, 8.22], [8.274, 3.358, 5.226], [9.363, 3.619, 7.666], [5.638, 2.512, 8.233], [3.505, 3.264, 11.214], [5.868, 7.988, 13.657], [4.987, 6.887, 12.83], [10.24, 3.616, 11.427], [4.597, 10.316, 5.668], [0.81, 0.624, 8.1], [6.348, 6.304, 8.973], [2.241, 3.138, 10.2], [1.947, 8.603, 13.876], [2.168, 0.381, 8.989], [7.698, 5.417, 8.968], [9.036, 2.859, 12.134], [1.943, 4.558, 9.445], [9.45, 2.131, 15.709], [3.615, 3.232, 17.152], [7.801, 9.686, 20.988], [2.493, 1.591, 24.218], [2.389, 10.864, 20.531], [0.722, 9.769, 20.936], [4.242, 7.99, 24.65], [4.242, 10.797, 24.591], [7.74, 10.798, 24.599], [7.743, 2.74, 24.649], [4.242, 5.547, 24.596], [0.821, 1.754, 20.866], [4.374, 4.538, 20.896], [4.172, 7.084, 20.134], [9.482, 5.594, 22.642], [5.532, 2.543, 15.503], [9.491, 8.315, 22.835], [9.491, 1.593, 24.221], [5.99, 10.842, 22.637], [7.53, 1.631, 20.155], [6.091, 3.982, 18.976], [9.546, 10.978, 20.52], [0.705, 4.434, 21.036], [2.492, 6.842, 24.223], [9.778, 1.768, 18.881], [4.67, 8.024, 17.572], [9.481, 10.842, 22.637], [9.166, 9.872, 18.846], [7.74, 5.549, 24.604], [5.991, 5.593, 22.642], [5.993, 1.592, 24.222], [0.495, 8.385, 16.811], [6.199, 5.53, 20.421], [5.91, 9.363, 19.308], [4.242, 2.738, 24.649], [0.743, 4.178, 23.123], [9.505, 5.841, 20.585], [2.313, 5.913, 20.497], [2.49, 5.589, 22.64], [9.479, 4.293, 19.192], [4.244, 9.427, 23.12], [2.493, 3.063, 22.831], [5.992, 8.314, 22.837], [2.489, 10.838, 22.636], [5.96, 10.991, 20.553], [7.857, 8.402, 19.238], [0.74, 10.797, 24.588], [0.743, 7.99, 24.649], [2.44, 4.245, 19.24], [7.719, 4.446, 21.029], [0.743, 9.426, 23.119], [4.23, 1.693, 20.578], [7.742, 4.183, 23.126], [6.578, 3.14, 13.918], [7.744, 7.991, 24.651], [4.243, 4.178, 23.122], [10.224, 10.878, 16.498], [4.226, 3.202, 19.256], [0.744, 2.738, 24.648], [9.491, 6.844, 24.226], [5.994, 3.065, 22.837], [7.7, 6.971, 20.687], [7.969, 2.983, 18.537], [5.993, 6.843, 24.227], [9.492, 3.066, 22.835], [0.741, 5.548, 24.594], [2.962, 1.044, 16.036], [0.68, 3.171, 19.463], [9.701, 4.345, 14.679], [2.492, 8.312, 22.833], [10.705, 5.601, 16.941], [7.742, 9.432, 23.123], [10.81, 9.598, 15.908], [2.93, 8.665, 15.128], [4.798, 1.387, 16.544], [10.319, 1.353, 13.983], [0.462, 7.03, 17.777], [6.638, 6.552, 18.365], [7.282, 8.72, 17.181], [2.211, 1.675, 18.719], [8.567, 6.351, 15.629], [7.974, 1.878, 14.272], [1.895, 6.832, 18.653], [7.224, 5.007, 13.67], [2.888, 9.514, 18.95], [9.072, 10.247, 12.516], [0.686, 6.873, 20.946], [5.08, 10.33, 16.109], [8.548, 3.816, 16.765], [2.257, 2.212, 17.039], [9.273, 11.015, 17.761], [6.213, 7.492, 16.936], [0.526, 9.333, 14.358], [9.4, 5.037, 16.279], [4.212, 0.673, 11.306], [4.167, 9.66, 21.009], [8.768, 5.644, 14.126], [4.228, 9.438, 15.032], [9.068, 1.651, 13.06], [10.255, 10.397, 13.527], [8.08, 1.432, 17.182], [5.242, 1.507, 18.207], [5.106, 9.364, 13.817], [9.526, 7.15, 18.87], [4.248, 8.588, 19.253]]}, "run_times": ["melt and quench of 2 cells with the learned potential PET-MAD, 64 runs (177 atoms): 2,160 to 5,797 s each on 4 vCPUs (AMD EPYC, Intel Xeon).", "r²SCAN relaxation, 128 runs (177 atoms): 133 to 955 s each on 16 vCPUs (AMD EPYC, Intel Xeon).", "HSE06 single point, 4 runs (177 atoms): 702 to 1,275 s each on 16 vCPUs (AMD EPYC, Intel Xeon)."]}